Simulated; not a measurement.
{"formula": "SmZnPO", "space_group": "R-3m", "property": "dielectric response", "method": {"name": "r²SCAN perturbation theory, at 0 K", "program": "our DFT code", "known_error": "In our tests against measurements, in r²SCAN, electronic permittivities of main-group and closed-shell compounds were typically 4% too high (65 crystals), and static ones under 20 were 4% off (85, mostly measured at room temperature); in oxides with 4f in the core, three electronic ones were within 7% and four static ones under 30 were 1 to 22% off."}, "notes": ["In our tests on crystals that have gaps under 1.5 eV and no Pb or Bi, the electronic permittivity was up to 40% off.", "The indices and the reflectance, at normal incidence, hold well below the gap and above the vibrations, and the polarisability is by Clausius and Mossotti's relation. A single permittivity is a mean over directions, and the single index and the reflectance follow from the mean electronic permittivity. The principal indices are listed lowest first, and the birefringence is their spread.", "Tensors have x along a and y in the plane of a and b, and a Born tensor is that of the atom at its site's listed position, with a row for each direction of the field.", "The listed frequencies are harmonic, at Γ and transverse, with each degenerate set given once. Stability away from Γ wasn't calculated.", "The remaining notes are on the crystal's structure and ground state.", "Sm is calculated as trivalent, with its 4f electrons held in the core, so their moment and levels are left out. Its PAW file is pslibrary's, regenerated with an added f projector that was set by agreement with VASP.", "Sm's empty 4f level may really lie below the conduction band, and narrow the gap.", "The gap in r²SCAN is typically 20 to 30% too narrow, by our tests."], "caution": "The crystal's structure or ground state is in some doubt; see the notes after the results.", "structure": {"cell": {"a": 3.936, "c": 30.774}, "sites": [["Sm", "6c", 0, 0, 0.1192], ["Zn", "6c", 0, 0, 0.3038], ["P", "6c", 0, 0, 0.3863], ["O", "6c", 0, 0, 0.1947]], "relaxed_in": "r²SCAN", "starting_structure": "a calculated one from the Materials Project"}, "values": {"static_permittivity": 17.7, "electronic_permittivity": 7.79, "ionic_permittivity": 9.93, "refractive_index": 2.79, "principal_refractive_indices": [2.685, 2.843, 2.843], "birefringence": 0.158, "reflectance_below_the_gap": 0.223, "electronic_polarisability_Å3_per_formula_unit": 11.4, "static_permittivity_tensor": [[16.3, 0, 0], [0, 16.3, 0], [0, 0, 20.6]], "electronic_permittivity_tensor": [[8.08, 0, 0], [0, 8.08, 0], [0, 0, 7.21]], "born_charges_e": [{"site": "Sm", "mean": 4.35, "tensor": [[3.87, 0, 0], [0, 3.87, 0], [0, 0, 5.3]]}, {"site": "Zn", "mean": 1.67, "tensor": [[1.87, 0, 0], [0, 1.87, 0], [0, 0, 1.26]]}, {"site": "P", "mean": -2.8, "tensor": [[-2.92, 0, 0], [0, -2.92, 0], [0, 0, -2.56]]}, {"site": "O", "mean": -3.21, "tensor": [[-2.82, 0, 0], [0, -2.82, 0], [0, 0, -4.0]]}], "infrared_active_frequencies_cm-1": [88, 136, 226, 283, 340, 450], "permittivity_that_each_adds": [0.8, 0.36, 3.28, 2.94, 1.73, 0.81], "other_optical_frequencies_cm-1": [78, 112, 133, 183, 294, 322, 401, 443], "highest_polar_longitudinal_frequency_cm-1": 547}, "ground_state": {"method": "r²SCAN", "program": "our DFT code", "energy_above_hull_meV_per_atom": 0, "magnetic_order_without_4f_moments": "none"}, "notes_on_the_results": {"notes": ["Of the 9.93 that the ions add to the mean permittivity, 3.28 comes from the vibration at 226 cm⁻¹ (kinetic energy 66% P, 21% Zn and 10% O), 2.94 from that at 283 cm⁻¹ (72% P and 25% Zn) and 1.73 from that at 340 cm⁻¹ (90% O). The lowest vibration that adds 0.1 or more is at 88 cm⁻¹ (50% Zn, 35% Sm and 13% P), and adds 0.80. The polar vibrations' mean frequency, weighted by what each adds and taken over inverse squares, is 202 cm⁻¹.", "The lowest optical vibration's kinetic energy is 47% Zn, 33% Sm and 19% P, and the highest one's 82% O and 11% P.", "The structure's symmetry forbids piezoelectricity.", "The remaining notes are on the crystal's structure and ground state.", "Learned potentials relaxed some other structures of this formula and put them higher, and DFT didn't calculate them, so one may still be lower."]}, "run_times": {"this_property": ["Our DFT code, r²SCAN DFPT Γ-point phonons, permittivity and Born charges with their ground state (8 atoms, 121 k-points, 864-point k-mesh for the field's response in a reduced basis, 2,560-point k-mesh for the sum of the electric susceptibility): 5.6 min on 16 vCPUs (AMD EPYC)."]}}